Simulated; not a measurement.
{"formula": "RbVO(P2O7)", "space_group": "P2_1/c", "property": "orbital make-up of the electronic states", "method": {"name": "r²SCAN, with Löwdin's projections of the states", "program": "our DFT code", "known_error": "In our tests on 61 crystals, our DFT code and VASP agreed within 0.05 eV on a centre and 1 point on a share nine times in ten, but another choice of orbitals often changes a share by 10 to 60% of itself, and typically moves a centre by 0.1 eV, or by 0.3 for an early metal's d and 0.7 for a metal's p."}, "notes": ["Our DFT code projects the states on free atoms' orbitals, made orthogonal by Löwdin's method, and our own script averages over energy, so counts and shares are approximate.", "A shell's centre is the mean energy of the middle 80% of its filled states, over all its element's atoms, and its marks are the means around their 10% and 90% points. Its count includes its share of the bonds, so a formally empty shell has one too.", "What a shell has below the lowest energy that is counted, as in the 2s bands of N, O and F, is left out, so its count can be short.", "Energies are from the valence-band top, and states are counted down to −12 eV, or −17 for Rb 4p. A shell may have gaps between its marks, so its centre is a mean and needn't be a level. Weight in a distant band can pull a mark far out, and the centre too.", "The shares of the highest filled and the lowest empty state are means over any states that are degenerate with them. Those within 0.3 eV can differ, since a flatter band nearby can outweigh that state.", "The rest of the states lies in shells that aren't named, such as most elements' outer s, or in no orbital, as between the atoms. Most metals' empty p shells aren't projected on, so their neighbours' counts and shares take in part of that weight.", "These states are calculated without spin–orbit coupling, which would split Rb 4p.", "The remaining notes are on the crystal's structure and ground state.", "In our tests on thirteen oxides of pentavalent V, the gap in r²SCAN was from 13% narrower than the measured one to 30% wider, and more often wider."], "caution": "The crystal's structure or ground state is in some doubt; see the notes after the results.", "values": {"filled_shells": {"Rb 4p": {"electrons_per_atom": 6.0, "centre_eV": -7.97, "lower_mark_eV": -8.1, "upper_mark_eV": -7.6}, "V 3d": {"electrons_per_atom": 2.9, "centre_eV": -3.72, "lower_mark_eV": -6.5, "upper_mark_eV": -1.8}, "P 3p": {"electrons_per_atom": 1.1, "centre_eV": -5.18, "lower_mark_eV": -8.5, "upper_mark_eV": -1.9}, "O 2p": {"electrons_per_atom": 4.9, "centre_eV": -2.81, "lower_mark_eV": -6.5, "upper_mark_eV": -0.6}}, "shares_within_0.3_eV_of_the_valence_band_top_percent": {"O 2p": 98, "the rest": 1}, "shares_within_0.3_eV_of_the_conduction_band_bottom_percent": {"V 3d": 75, "O 2p": 21, "P 3p": 2, "the rest": 2}, "shares_of_the_highest_filled_state_percent": {"O 2p": 98, "the rest": 1}, "shares_of_the_lowest_empty_state_percent": {"V 3d": 78, "O 2p": 17, "P 3p": 2, "the rest": 3}}, "structure": {"cell": {"a": 4.694, "b": 9.078, "c": 16.617, "beta": 91.62}, "sites": [["Rb", "4e", 0.1487, 0.1654, 0.4187], ["V", "4e", 0.1033, 0.0851, 0.1656], ["P", "4e", 0.3515, 0.0879, 0.7416], ["P", "4e", 0.4077, 0.7043, 0.9002], ["O", "4e", 0.0356, 0.0229, 0.8981], ["O", "4e", 0.0958, -0.0185, 0.7415], ["O", "4e", 0.1615, 0.739, 0.3459], ["O", "4e", 0.2846, 0.253, 0.2554], ["O", "4e", 0.3501, 0.1825, 0.0922], ["O", "4e", 0.3201, 0.6427, 0.9781], ["O", "4e", 0.4141, 0.5335, 0.7003], ["O", "4e", 0.4647, 0.0686, 0.6516]], "relaxed_in": "r²SCAN", "starting_structure": "a measured one from the Crystallography Open Database"}, "ground_state": {"method": "r²SCAN", "program": "our DFT code", "energy_above_hull_meV_per_atom": 0, "magnetic_order": "none"}, "notes_on_the_results": {"notes": ["The highest energy at which Rb 4p holds most of the states is −7.78 eV, with no empty range between that and the next filled states.", "The remaining notes are on the crystal's structure and ground state.", "Learned potentials relaxed some other structures of this formula and put them higher, and DFT didn't calculate them, so one may still be lower."]}, "run_times": {"this_property": ["Our DFT code, r²SCAN single point with density of states (48 atoms, 54 k-points, 288-point k-mesh for the density of states): 3.3 min on 16 vCPUs (AMD EPYC)."]}}